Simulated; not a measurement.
{"formula": "Na3PrY2Te6", "space_group": "C2/m", "property": "band gap", "method": {"name": "HSE06, without phonons or spin–orbit coupling, but for the values that name the coupling", "program": "our DFT code", "known_error": "In our tests on six semiconductors with 4f electrons in the core, HSE06's gap was narrower than the measured one, mostly an edge of absorption, by 0.35 eV on average and by up to 0.6."}, "notes": ["HSE06's band edges were sought on its k-mesh, at points where the ground state's bands lie at or near their edges, and where its own levels pointed to a narrower gap. So a place that symmetry doesn't fix is usually taken from those bands, and is only rough.", "Real 4f levels can lie within the gap, and absorb light below it.", "Coordinates of k are in the reciprocal axes of the conventional cell.", "The remaining notes are on the crystal's structure and ground state.", "Pr is calculated as trivalent, with its 4f electrons held in the core, so their moment and levels are left out. Its PAW file is pslibrary's, regenerated with an added f projector that was set by agreement with VASP.", "The ground state's values with spin–orbit coupling are our DFT code's without it, plus the changes that VASP finds in r²SCAN, since our DFT code can't add it with our PAW files that hold 4f electrons in the core."], "caution": "The crystal's structure or ground state is in some doubt; see the notes after the results.", "values": {"band_gap_eV": 1.79, "gap_type": "indirect", "valence_top_at": "Γ", "conduction_bottom_at": "zone-boundary point k = (0, 1, 0)", "least_direct_gap_eV": 2.39, "least_direct_gap_at": "near k = (0, 0.78, 0)", "band_gap_with_spin_orbit_eV": 1.5, "least_direct_gap_with_spin_orbit_eV": 2.26}, "structure": {"cell": {"a": 7.705, "b": 13.348, "c": 7.866, "beta": 109.07}, "sites": [["Na", "2a", 0, 0, 0], ["Na", "4g", 0, 0.3363, 0], ["Pr", "2d", 0, 0.5, 0.5], ["Y", "4h", 0, 0.167, 0.5], ["Te", "4i", 0.2371, 0, 0.7386], ["Te", "8j", 0.2509, 0.3289, 0.7388]], "relaxed_in": "r²SCAN+rVV10", "starting_structure": "a calculated one from the Alexandria database"}, "ground_state": {"method": "r²SCAN+rVV10", "program": "our DFT code", "energy_above_hull_meV_per_atom": 3, "band_gap_eV": 1.44, "band_gap_with_spin_orbit_eV": 1.15, "magnetic_order_without_4f_moments": "none"}, "notes_on_the_results": {"notes": ["The gap with spin–orbit coupling is HSE06's, less the 0.29 eV that the coupling takes from the gap in VASP's r²SCAN on this structure. That is only an estimate, and may be too wide, since VASP's band edges weren't searched for. The least direct gap with it is estimated in the same way. The coupling can't be added in our DFT code, since our PAW files with 4f electrons in the core are only scalar-relativistic.", "The remaining notes are on the crystal's structure and ground state.", "The ground state's band edges weren't searched for again with spin–orbit coupling, so its gap with that may be too wide."]}, "run_times": {"this_property": ["Our DFT code, HSE06 single point with band energies (12 atoms, 36 k-points, bands at 5 k-points): 3.4 min on 16 vCPUs (Intel Xeon)."]}}